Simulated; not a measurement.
{"formula": "Tl3La2CeSe6", "space_group": "C2/m", "property": "effective masses", "method": {"name": "r²SCAN+rVV10 without spin–orbit coupling or phonons, as the bare bands' conductivity masses, averaged over each edge's carriers at 300 K", "program": "The DFT code and BoltzTraP2 26.3.1"}, "notes": ["A carrier's mass is the harmonic mean over directions.", "The distance to the next band is the least at one k-point, among the states within 0.1 eV of the edge.", "A density-of-states mass is that of one band with both spins which would hold as many carriers.", "Spin–orbit coupling on its heavy atoms can change the masses markedly.", "The moments are held in their order, which a real crystal may have lost at 300 K. Another order, even of nearly the same energy, can halve or double a heavy mass.", "Values are capped at 50 mₑ. A heavier mass is only rough, and the interpolation's noise can make it far too light.", "Coordinates of k are in the reciprocal axes of the conventional cell.", "The remaining notes are on the crystal's structure and ground state.", "r²SCAN leaves the 4f electron of trivalent Ce at the Fermi level, which can make an insulator a metal. A partly filled 4f shell has several states in r²SCAN, and a calculation can end in one that is up to 0.1 eV per atom above the lowest.", "r²SCAN+rVV10 can choose the wrong magnetic order, or give one to a crystal that really has none."], "caution": "Some of these results are doubtful; see the notes after them.", "structure": {"cell": {"a": 7.57, "b": 13.11, "c": 8.016, "beta": 108.35}, "sites": [["Tl", "2a", 0, 0, 0], ["Tl", "4g", 0, 0.333, 0], ["La", "4h", 0, 0.1667, 0.5], ["Ce", "2d", 0, 0.5, 0.5], ["Se", "4i", 0.241, 0, 0.7147], ["Se", "8j", 0.2366, 0.3348, 0.714]], "relaxed_in": "r²SCAN+rVV10", "starting_structure": "a calculated one from the Alexandria database"}, "values": {"electron_mass_mₑ": 11, "electron_masses_by_direction_mₑ": {"at 2° from a": 8.2, "along b": 11, "at 2° from the normal to the ab plane": 21}, "electron_density_of_states_mass_mₑ": 9.6, "effective_density_of_conduction_states_at_300_K_per_cm3": 7.5e+20, "conduction_bottom_at": "zone-boundary point k = (0.5, 0.5, −0.5)", "distance_to_the_next_conduction_band_of_its_spin_eV": 0.0, "distance_to_the_conduction_bottom_of_the_other_spin_eV": 0.3, "hole_mass_mₑ": "over 50", "hole_masses_by_direction_mₑ": {"at 9° from the normal to the bc plane": "over 50", "along b": "over 50", "at 9° from c": "over 50"}, "hole_density_of_states_mass_mₑ": 20, "effective_density_of_valence_states_at_300_K_per_cm3": 2.2e+21, "valence_top_at": "zone-boundary point k = (0, 0, 0.5)", "distance_to_the_next_valence_band_of_its_spin_eV": 0.63, "distance_to_the_valence_top_of_the_other_spin_eV": 0.59}, "ground_state": {"method": "r²SCAN+rVV10", "program": "dft", "energy_above_hull_meV_per_atom": 0, "magnetic_order": "ferromagnetic", "kind_of_order_is_decided_in_this_method": false}, "notes_on_the_results": {"notes": ["The valence band comes within 0.02 eV of its top at the zone-boundary point k = (0.5, 0.5, −0.5) too.", "Holes, whose edge lies at the zone-boundary point k = (0, 0, 0.5): 1200 mₑ at 9° from the normal to the bc plane, 1400 along b and 3500 at 9° from c, with a harmonic mean of 1700. Their band comes within 0.02 eV of that edge at the zone-boundary point k = (0.5, 0.5, −0.5), where the gap counts as direct. Their density-of-states mass, that of one band with both spins which would hold as many carriers as all their valleys do, is 19.9 mₑ. At the edge's own wavevector, the next band of its spin lies 0.63 eV lower. Among the states within 0.1 eV of the edge, that vertical distance is no smaller. The other spin's edge lies about 0.59 eV lower.", "HSE06 puts a band edge in another valley, so the masses may differ from these.", "HSE06 puts the valence top in the other spin, so the holes' masses may differ from these.", "The gap of these bands, 1.00 eV, is well under HSE06's, 2.06, so their edges may be other states than the real ones, or have other shapes.", "The conduction band may be cerium's 4f, which r²SCAN misplaces.", "The remaining notes are on the crystal's structure and ground state.", "The magnetic order is undecided, since the lowest states are too close to rank with confidence. The spins lie 7.6 Å or more apart and hardly couple, so they would be paramagnetic at all but the lowest temperatures.", "Beside the open 4f shell of trivalent Ce, the gap in r²SCAN+rVV10 usually opens at the 4f levels, and one of this size was typically a third of HSE06's in our tests."], "on_the_method": {"known_error": "We have no test on magnets or on bands as narrow as its electrons' and holes', whose masses depend strongly on the functional, and whose real carriers often hop as small polarons."}}, "run_times": {"this_property": ["r²SCAN+rVV10 single point with band energies, 5 runs (12 atoms, 108 k-points, spin-polarised): from 89 s (bands at 52 k-points) to 3.5 min (bands at 320 k-points) on 16 vCPUs (Intel Xeon), summing to 14 min.", "BoltzTraP2, band interpolation and Boltzmann transport (12 atoms, 10 bands, 386 irreducible k-points): 8 s on 4 vCPUs (Intel Xeon).", "Together these used 3.7 vCPU-hours."]}}